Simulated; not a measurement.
{"material": "amorphous Zr₈₃Hf₁₇ oxide", "nominal_atomic_percent": {"Hf": 5.67, "O": 66.67, "Zr": 27.67}, "how_its_cells_were_made": "The learned potential PET-MAD-S 1.6 cooled 6 melts of about 101 atoms (starting temperature 3600 to 4400 K) at 80 to 290 K/ps, with its pressure corrected to DFT's, to 45% of their starting temperature, and then to 300 K in a few ps. VASP, in r²SCAN+rVV10 without spin, then relaxed each glass's atoms and volume at 0 K. Springs kept the hot anions from pairing. So fast a quench leaves more disorder than a real glass has, and the composition may really crystallise or unmix.", "cell": "Number 6 of 6. One cell's values scatter about the glass's.", "atoms_in_the_cell": {"Hf": 5, "O": 66, "Zr": 28}, "structure": {"method": "A learned potential's quench, last relaxed in r²SCAN+rVV10 by our DFT code.", "cubic_cell_side_angstrom": 10.766, "positions_angstrom": {"Hf": [[7.88, 5.56, 6.32], [5.67, 8.73, 1.21], [8.22, 10.48, 0.5], [9.45, 4.97, 3.06], [10.15, 10.17, 5.78]], "O": [[9.92, 4.95, 6.68], [8.51, 9.28, 7.23], [7.37, 1.53, 10.41], [7.57, 9.18, 1.88], [8.94, 6.79, 2.37], [2.25, 6.0, 7.15], [0.48, 2.52, 1.15], [3.22, 0.72, 4.01], [3.08, 4.62, 10.73], [3.09, 8.67, 6.9], [3.38, 5.25, 2.52], [6.52, 9.77, 10.32], [5.43, 2.62, 5.23], [1.98, 0.09, 1.33], [2.58, 3.81, 4.91], [0.63, 8.32, 1.97], [5.36, 10.61, 5.74], [8.26, 4.55, 4.66], [10.55, 3.37, 3.89], [1.54, 1.13, 9.15], [9.45, 0.11, 9.58], [7.53, 9.89, 4.61], [9.41, 5.37, 10.72], [1.54, 6.72, 0.3], [4.82, 8.16, 5.2], [0.04, 6.97, 9.01], [2.88, 8.19, 9.53], [0.38, 9.64, 7.48], [8.5, 3.47, 1.98], [2.78, 2.7, 2.62], [6.12, 4.43, 10.3], [0.37, 5.3, 2.01], [6.07, 7.05, 0.05], [1.26, 9.6, 5.09], [6.35, 1.38, 8.08], [5.29, 10.3, 2.78], [9.91, 0.21, 1.53], [4.14, 9.96, 0.51], [10.62, 0.96, 4.42], [3.88, 3.13, 7.91], [4.68, 5.53, 4.9], [6.01, 7.46, 2.9], [7.86, 3.31, 7.09], [7.46, 7.29, 5.42], [0.88, 9.51, 10.12], [4.25, 6.06, 8.79], [2.34, 6.72, 4.76], [7.57, 1.05, 2.09], [10.65, 6.16, 4.45], [5.83, 7.75, 7.66], [9.76, 8.69, 4.46], [6.01, 5.13, 7.11], [9.61, 2.97, 9.2], [8.21, 6.15, 8.28], [9.12, 8.53, 10.66], [9.4, 1.1, 6.8], [5.75, 4.47, 2.17], [5.39, 2.14, 2.81], [8.16, 1.85, 4.41], [2.94, 8.76, 3.34], [2.29, 1.01, 6.38], [0.7, 3.03, 6.31], [3.96, 7.44, 1.36], [4.79, 1.83, 0.41], [3.92, 0.09, 8.53], [1.16, 4.31, 8.85]], "Zr": [[4.76, 5.5, 0.77], [6.64, 2.81, 1.2], [9.93, 4.93, 8.88], [9.84, 8.81, 8.79], [10.29, 6.98, 0.65], [2.02, 2.52, 7.85], [6.35, 0.81, 4.13], [4.08, 7.03, 3.51], [0.54, 0.76, 0.11], [9.41, 2.88, 5.71], [1.71, 1.94, 4.64], [6.32, 6.16, 9.06], [1.8, 4.09, 1.46], [5.67, 3.05, 7.1], [2.28, 6.08, 9.28], [1.15, 5.17, 5.66], [9.45, 1.77, 2.75], [4.16, 6.75, 6.67], [3.83, 0.77, 1.99], [8.42, 1.64, 8.53], [6.62, 9.04, 6.32], [7.92, 8.12, 3.53], [0.88, 7.99, 3.91], [3.41, 9.79, 5.17], [5.33, 0.54, 9.74], [2.28, 9.76, 8.42], [4.39, 3.8, 3.75], [2.32, 8.7, 0.75]]}}, "density": {"method": "The volume that VASP's r²SCAN+rVV10 gave after the learned potential's quench.", "known_error": "It was 4% from the measured density (root mean square) in 45 oxide glasses and dense films.", "g_per_cm3": 5.99}, "thermal_conductivity": {"method": "Calculated by the harmonic theory of Allen and Feldman, in r²SCAN+rVV10 without spin, by our plane-wave PAW DFT code. That relaxed the cell's atoms again at its volume, to 0.003 eV/Å, and found its force constants by perturbation theory, at 500 eV and Γ. They were interpolated to 4×4×4 wavevectors, with the long-ranged forces of the Born charges. A mode's diffusivity sums its couplings to the others by the heat flux, and we gave that sum's delta function a Gaussian's standard deviation of 1.1 meV, which is four spacings of the lower half of the modes. The modes have Bose–Einstein statistics, and the structure is frozen at every temperature. Anharmonicity, the long free paths of sound waves, any electrons' heat and a film's interfaces are left out.", "known_error": "It usually reads low, and it failed its check on films. For about 55 bulk oxide glasses at room temperature, it gave a median 0.8 of the measured value, and 0.65 to 1.1 for eight in ten. About a quarter of those were measured as diffusivities, which we multiplied by our own heat capacities. For 19 oxide and nitride films the median was 0.8 too, but that range was 0.5 to 1.6, and it predicted the changes between one laboratory's films no better than assuming none. In–Zn and In–Ga–Zn oxides read 0.45 to 0.75, and no oxide of Hf or Zr could be checked. Other temperatures are nearly unchecked, and the cold values can be much lower still, as Si₃N₄'s was at 100 K.", "at_300_k_w_per_m_k": 0.954, "along_x_y_and_z_at_300_k_w_per_m_k": [0.952, 0.89, 1.02], "by_temperature_w_per_m_k": {"100 K": 0.448, "150 K": 0.642, "200 K": 0.784, "250 K": 0.884, "300 K": 0.954, "400 K": 1.04, "500 K": 1.09, "600 K": 1.12}}, "dielectric_response": {"method": "Perturbation theory in r²SCAN+rVV10 by our DFT code, on a shifted 2×2×2 mesh, with the ions' part from the harmonic modes at Γ. One soft mode can dominate that part in a cell.", "known_error": "These weren't themselves checked against measurements. In 356 oxide cells both constants were a median 2% above those of a method in VASP, whose static constant erred by about 25% against measured oxides. That one was 1.6 to 1.8 times too high for five of nine films with much La or Zr, and only 0.4 to 0.6 of the four highest measured constants, those of Nb₂O₅, SrTa₂O₆, LaLuO₃ and a bismuth borate.", "electronic_dielectric_constant": 4.59, "static_dielectric_constant": 21.8, "mean_born_charges_e": {"Hf": 5.13, "O": -2.55, "Zr": 5.11}}, "notes_on_the_results": {"remarks": ["3 of the 6 melts showed Bragg peaks at first, and ended amorphous only when cooled again, faster."]}, "run_times": ["r²SCAN+rVV10 relaxation, perturbation theory with a field and Allen–Feldman sums in our DFT code (99 atoms): 523 s on 16 vCPUs (AMD EPYC)."]}